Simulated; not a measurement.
{"formula": "NaAgAl2S4", "space_group": "I-42m", "property": "electric field gradients and quadrupole couplings", "method": {"name": "r²SCAN", "program": "dft", "known_error": "In our tests on 74 crystals, 83 quadrupole couplings of various elements lay typically 10% from the measured ones, and within 25% four times in five, though small ones can be far off."}, "notes": ["The gradients are for atoms at rest. Vzz is the tensor's principal value of largest size. A coupling is the size of eQVzz/h, for the isotope's tabulated quadrupole moment Q (Stone, IAEA, INDC(NDS)-0833, 2021).", "The remaining notes are on the crystal's structure and ground state.", "r²SCAN puts Cu's and Ag's filled d levels too high, so such a compound's gap is typically 0.6 to 1.1 eV too narrow, and can close."], "structure": {"cell": {"a": 5.258, "c": 12.646}, "sites": [["Na", "2a", 0, 0, 0], ["Ag", "2b", 0, 0, 0.5], ["Al", "4d", 0, 0.5, 0.25], ["S", "8i", 0.2436, 0.2436, 0.3536]], "relaxed_in": "r²SCAN", "starting_structure": "a calculated one from the Alexandria database"}, "values": {"sites": {"Na": {"Vzz_1e21_V_per_m2": -1.33, "asymmetry": 0.0, "isotope": "23Na", "quadrupole_coupling_size_MHz": 3.34, "highest_NQR_line_MHz": 1.67}, "Ag": {"Vzz_1e21_V_per_m2": -8.03, "asymmetry": 0.0}, "Al": {"Vzz_1e21_V_per_m2": 0.6, "asymmetry": 0.0, "Vzz_axis": "along c", "isotope": "27Al", "quadrupole_coupling_size_MHz": 2.13, "highest_NQR_line_MHz": 0.64}, "S": {"Vzz_1e21_V_per_m2": -9.44, "asymmetry": 0.42, "isotope": "33S", "quadrupole_coupling_size_MHz": 15.8, "highest_NQR_line_MHz": 8.14}}}, "ground_state": {"method": "r²SCAN", "program": "dft", "energy_above_hull_meV_per_atom": 53, "magnetic_order": "none"}, "notes_on_the_results": {"notes": ["By Löwdin's projections, Al's p orbital along the axis of Vzz holds 0.51 electrons, and the two across it 0.53 each on average. These counts move charge from anions to cations, so they compare only between sites with like neighbours, and to about 0.03 electron. In our tests an imbalance of under 0.2 electron followed the gradient poorly."]}, "run_times": {"this_property": ["r²SCAN single point with electric field gradients (8 atoms, 200 k-points): 9 s on 4 vCPUs (Intel Xeon).", "r²SCAN single point (8 atoms, 200 k-points): 13 s on 4 vCPUs (Intel Xeon).", "Together these used 88 vCPU-seconds."]}}